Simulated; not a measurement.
{"formula": "La2Pt4CuP3", "space_group": "P-4m2", "property": "plasma frequency and Fermi velocity", "method": {"name": "r²SCAN", "program": "The DFT code and BoltzTraP2 26.3.1", "known_error": "In our tests on 28 metals, its plasma frequencies missed the measured ones by 13% in the median and were mostly too high, most of all in the magnets Fe and FeSn, at 1.7 and 2.6 times the measured."}, "notes": ["BoltzTraP2 interpolated the bands from 288 irreducible k-points. The sums over the Fermi surface are at 300 K, without spin–orbit coupling. The plasma frequency is Drude's, unscreened. All electrons are taken to have one mean free path λ, which isn't calculated. Correlations that make electrons heavier are left out."], "structure": {"cell": {"a": 4.313, "c": 9.632}, "sites": [["La", "2g", 0, 0.5, 0.252], ["Pt", "1a", 0, 0, 0], ["Pt", "1b", 0.5, 0.5, 0], ["Pt", "2g", 0, 0.5, 0.6223], ["Cu", "1c", 0.5, 0.5, 0.5], ["P", "1d", 0, 0, 0.5], ["P", "2g", 0, 0.5, 0.8688]], "relaxed_in": "r²SCAN", "starting_structure": "a calculated one from the Alexandria database"}, "values": {"plasma_frequency_eV": 3.55, "rms_fermi_velocity_1e5_m_per_s": 4.47, "resistivity_times_mean_free_path_1e-16_ohm_m2": 18.7, "lowest_plasma_frequency_eV": 1.98, "highest_plasma_frequency_eV": 4.11, "resistivity_times_mean_free_path_along_best_axis_1e-16_ohm_m2": 14.1, "resistivity_times_mean_free_path_along_worst_axis_1e-16_ohm_m2": 52.5}, "ground_state": {"method": "r²SCAN", "program": "dft", "energy_above_hull_meV_per_atom": 99, "magnetic_order": "none"}, "notes_on_the_results": {"notes": ["The plasma frequency is 4.11 eV in the ab plane and 1.98 along c, with a root mean square of 3.55. On their own k-mesh, these sums have 0.43 states per eV and atom at the Fermi level.", "The resistivity times λ is 14.1 × 10⁻¹⁶ Ω m² in the ab plane and 52.5 along c, with a harmonic mean of 18.7."]}, "run_times": {"this_property": ["r²SCAN single point with band energies (10 atoms, 256 k-points, bands at 50 k-points): 40 s on 4 vCPUs (Intel Xeon).", "r²SCAN single point with band energies, 4 runs (10 atoms, 256 k-points): from 10 s (bands at 126 k-points) to 18 s (bands at 320 k-points) on 16 vCPUs, summing to 60 s.", "BoltzTraP2, band interpolation and Boltzmann transport, 3 runs (10 atoms, 5 bands): from 4 s (50 irreducible k-points) to 6 s (288 irreducible k-points) on 4 vCPUs (AMD EPYC), summing to 15 s.", "Together these used 20 vCPU-minutes."]}}